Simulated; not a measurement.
{"what": "The passage of one Zr atom through monolayer h-BN with no defect.", "series": ["Metals through monolayer h-BN with no defect (the metal changes)", "Zr through openings in monolayer h-BN (the opening changes)", "Zr through sheets with no defect (the sheet changes)"], "method": "Plane-wave PAW DFT in our DFT code, with a smooth cutoff about 510 eV, Gaussian smearing of 0.01 eV, a dipole correction and a search for lower electronic states at each minimum and top. Structures, and every value that names no other method, are from r²SCAN+rVV10 on Γ alone, at its own lattice constant. The values of HSE06+rVV10, rev-vdW-DF2, RPBE are single points at those structures, and not their own minima or saddles. HSE06's rVV10 has our DFT code's own fitted damping. RPBE has no dispersion. The periodic cell is neutral, with one guest, and the sheet free-standing, with no substrate, metal film or field. Energies are static, with no zero-point or thermal terms, and with collinear spin and no spin–orbit coupling.", "search": "The learned potential PET-MAD-S 1.6 proposed the structures: it dropped the atom on up to ten spots of each face (or of one, where they're alike) and put it at 16 random places in the sheet, all within 2.3 Å of the cell's middle, and relaxed 4 ways through, of which 1 had its minima relaxed in DFT. The minima and tops given here were then relaxed in r²SCAN+rVV10, with every atom free and the cell fixed, the tops by a climbing elastic band. The atom was also dropped on any of the usual sites that those lacked in r²SCAN+rVV10 itself. The path is the lowest over all those hops, which may be joined through copies by symmetry. Hops that looked far lower than the highest weren't climbed. No path was tried on which the atom stays behind in place of one of the sheet's, so a lower route may exist.", "lab_check": "The barriers are unchecked, as we found no measured one for a metal's passage through a known opening. Against related measurements, mostly on supported sheets or bulk crystals, r²SCAN+rVV10 missed two of our marks. Taking a top under the free atom's energy plus 0.3 eV as passable, it gave 4 of 5 reported outcomes (3 of them inferred with DFT's help), but not the only one that was blocked, Au at bilayer silica. For K on graphene it gave a binding 46% (0.46 eV) stronger, and a height just over 7% lower, than those on graphite, against marks of 25% and 7%. It met our marks on 6 bond lengths in graphene's holes (1.2% off on average; 4 are EXAFS fits of N-doped carbon powders) and on adatoms' sites and magnetism (5 of 6 right, but not Co's site).", "known_errors": "The search can miss a lower path or minimum. A second one, with other random starts and twice the effort, moved 5 of 58 random cases' barriers by over 0.1 eV: one down by 0.4 eV (53%), and four up by 8 to 14%. Another learned potential led DFT to a barrier over 0.1 eV lower in 2 of 27 (by 4 to 5%), and to such a deeper minimum in 1 of 28 (by 7% of its binding). Cells about twice as large moved 10 barriers by 0.05 eV on average (1.5% of their mean, but 45% of the smallest), and their binding energies by up to 7%, though the cases that depend most on the k-mesh weren't among them. In 4 cases VASP, on the same structures, differed by up to 0.02 eV in the barrier (at most 8%) and up to 0.13 eV in the binding energy (29% of that one).", "definitions": "A minimum counts if the guest has pulled none of the sheet's atoms from its place, or else only where no other was found. A landing is the lowest such one that an atom dropped from that side relaxed into, which can lie within the sheet, or at which the proposed paths stopped at over 0.5 Å from the middle on that side, if the way from there has the same top. A barrier is the path's top over that landing, so it leaves out the energy to get away again afterwards. The binding energy is the free atom's and the empty sheet's, less that of the deepest minimum that counts, which needn't lie on the path. A height is over the sheet's middle plane, as that lies about the atom. The solid metal is hcp Zr.", "empty_sheet": {"cell": "B36N36", "unstrained_lattice_constant_A": 2.499, "faces_are_alike": true, "widest_straight_channel_radius_to_the_nuclei_A": 1.44, "buckling_A": 0.01, "cell_moment_muB": {"r²SCAN+rVV10": 0.0, "HSE06+rVV10": 0.0, "rev-vdW-DF2": 0.0, "RPBE": 0.0}, "highest_filled_and_lowest_empty_level_from_the_upper_vacuum_eV": {"r²SCAN+rVV10": [-6.04, -0.84], "HSE06+rVV10": [-6.58, -1.03]}}, "free_atom_moment_muB": {"r²SCAN+rVV10": 4.0, "HSE06+rVV10": 4.0, "rev-vdW-DF2": 2.0, "RPBE": 2.0}, "outcome": "In r²SCAN+rVV10 the cell's moment is 4 μB at the upper landing and 0 at the top, so the barrier assumes that the spin changes freely on the way.", "energies": {"barrier_from_above_eV": {"r²SCAN+rVV10": 5.42, "HSE06+rVV10": 5.6, "rev-vdW-DF2": 4.91, "RPBE": 4.7}, "binding_energy_eV": {"r²SCAN+rVV10": 1.01, "HSE06+rVV10": 1.11, "rev-vdW-DF2": 1.09, "RPBE": 0.46}, "top_over_the_free_atom_eV": {"r²SCAN+rVV10": 4.41, "HSE06+rVV10": 4.49, "rev-vdW-DF2": 3.82, "RPBE": 4.23}, "deepest_minimum_over_the_solid_metal_eV": {"r²SCAN+rVV10": 4.94}, "top_over_the_solid_metal_eV": {"r²SCAN+rVV10": 10.37}}, "agreement": {"barrier_from_above": "The 4 functionals span 0.90 eV (17% of r²SCAN+rVV10's value), and agree on the sign.", "binding_energy": "The 4 functionals span 0.65 eV (64% of r²SCAN+rVV10's value), and agree on the sign.", "top_over_the_free_atom": "The 4 functionals span 0.67 eV (15% of r²SCAN+rVV10's value), and agree on the sign."}, "rates": {"about": "log₁₀ of the passages a second of an atom at the upper landing, by Arrhenius's law with an assumed, and not calculated, attempt frequency of 10¹³ per second. It leaves out getting away on the far side, and the atom's leaving by easier ways.", "at_100_C": {"r²SCAN+rVV10": -60.2, "HSE06+rVV10": -62.6, "rev-vdW-DF2": -53.3, "RPBE": -50.5, "spread_in_decades": 12.2}, "at_400_C": {"r²SCAN+rVV10": -27.6, "HSE06+rVV10": -28.9, "rev-vdW-DF2": -23.8, "RPBE": -22.2, "spread_in_decades": 6.7}}, "landing_from_above": {"height_A": 2.16, "nearest_neighbours_A": {"N": [2.58, 2.58, 2.58], "B": [2.6, 2.6, 2.6]}, "guest_hirshfeld_moment_muB": 3.11, "guest_bader_charge_e": 0.41, "largest_move_of_a_sheet_atom_A": 0.06, "cell_moment_muB": {"r²SCAN+rVV10": 4.0, "HSE06+rVV10": 4.0, "rev-vdW-DF2": 4.0, "RPBE": 4.0}, "highest_filled_and_lowest_empty_level_from_the_upper_vacuum_eV": {"r²SCAN+rVV10": [-3.16, -2.03], "HSE06+rVV10": [-3.44, -2.01]}}, "top_of_the_path": {"height_A": -0.17, "nearest_neighbours_A": {"N": [2.03, 2.23, 2.25, 2.44], "B": [2.16, 2.37, 2.45, 2.66]}, "guest_hirshfeld_moment_muB": 0.59, "guest_bader_charge_e": 1.76, "sheet_bonds_opened": ["B–N from 1.44 to 3.96 Å", "B–N from 1.44 to 3.24 Å"], "largest_move_of_a_sheet_atom_A": 2.29, "cell_moment_muB": {"r²SCAN+rVV10": 0.0, "HSE06+rVV10": 0.0, "rev-vdW-DF2": 0.0, "RPBE": 0.0}, "highest_filled_and_lowest_empty_level_from_the_upper_vacuum_eV": {"r²SCAN+rVV10": [-4.23, -3.13], "HSE06+rVV10": [-4.53, -2.87]}, "energy_of_bending_the_sheet_alone_eV": 13.29}, "path": {"about": "From above to below, in r²SCAN+rVV10. Energies count from the landing from above, and the images' include the smearing's entropy.", "steps": [{"minimum_eV": 0.0, "height_A": 2.16, "nearest_neighbours_A": {"N": [2.58, 2.58, 2.58], "B": [2.6, 2.6, 2.6]}}, {"hop": "not climbed, as it looked far lower than the highest"}, {"minimum_eV": 3.46, "height_A": 1.66, "nearest_neighbours_A": {"N": [2.07, 2.12], "B": [2.12, 2.28, 2.71]}}, {"hop": "climbed", "top_eV": 5.42, "images_height_A": [1.66, 1.3, 0.71, -0.17, -1.49, -1.69, -2.08, -2.17, -2.16], "images_eV": [3.46, 4.17, 4.91, 5.42, 4.12, 3.42, 0.79, 0.22, 0.0], "images_cell_moment_muB": [0.0, 0.0, 0.0, 0.0, 2.0, 2.0, 4.0, 4.0, 4.0]}, {"minimum_eV": 0.0, "height_A": -2.16, "nearest_neighbours_A": {"N": [2.58, 2.58, 2.58], "B": [2.6, 2.6, 2.6]}}]}, "structures": {"about": "Cartesian positions in Å, from r²SCAN+rVV10, of the guest and of 24 of the sheet's atoms about its way.", "cell": [[14.996, 0.0, 0.0], [-7.498, 12.987, 0.0], [0.0, 0.0, 14.0]], "empty": ["B 0.00 1.44 0.00", "N 1.25 0.72 0.00", "B -1.25 3.61 0.00", "N 0.00 2.89 0.00", "B 2.50 -2.89 0.00", "B 1.25 -0.72 0.00", "N 2.50 -1.44 0.00", "B 2.50 1.44 0.00", "N 3.75 0.72 0.00", "B 1.25 3.61 0.00", "N 2.50 2.89 0.00", "B 3.75 -0.72 0.00", "N -3.75 0.72 0.00", "B -2.50 -2.89 0.00", "N -1.25 -3.61 0.00", "B -3.75 -0.72 0.00", "N -2.50 -1.44 0.00", "B -2.50 1.44 0.00", "N -1.25 0.72 0.00", "N -2.50 2.89 0.00", "B 0.00 -2.89 0.00", "N 1.25 -3.61 0.00", "B -1.25 -0.72 0.00", "N 0.00 -1.44 0.00"], "landing_from_above": ["Zr 0.00 0.00 2.19", "B 0.00 1.47 0.05", "N 1.25 0.72 0.06", "B -1.25 3.62 -0.01", "N 0.00 2.90 -0.03", "B 2.51 -2.89 -0.01", "B 1.27 -0.73 0.05", "N 2.51 -1.45 -0.03", "B 2.51 1.45 0.04", "N 3.75 0.72 0.02", "B 1.25 3.62 -0.01", "N 2.50 2.89 0.02", "B 3.76 -0.72 -0.01", "N -3.75 0.72 0.02", "B -2.51 -2.89 -0.01", "N -1.25 -3.61 0.02", "B -3.76 -0.72 -0.01", "N -2.51 -1.45 -0.03", "B -2.51 1.45 0.04", "N -1.25 0.72 0.06", "N -2.50 2.89 0.02", "B 0.00 -2.90 0.04", "N 1.25 -3.61 0.02", "B -1.27 -0.73 0.05", "N 0.00 -1.44 0.06"], "top_of_the_path": ["Zr -0.19 0.86 0.16", "B -0.46 2.15 2.13", "N 1.46 0.69 -1.02", "B -1.30 3.66 0.49", "N -0.03 2.98 0.87", "B 2.53 -2.92 -0.48", "B 1.37 -0.75 -0.86", "N 2.57 -1.50 -0.64", "B 2.55 1.41 -0.44", "N 3.80 0.69 -0.31", "B 1.26 3.58 0.39", "N 2.46 2.82 0.03", "B 3.80 -0.75 -0.43", "N -3.72 0.71 0.55", "B -2.51 -2.92 -0.19", "N -1.24 -3.62 -0.32", "B -3.72 -0.72 0.20", "N -2.53 -1.48 -0.22", "B -2.61 1.56 1.00", "N -1.51 1.26 1.90", "N -2.56 2.95 0.52", "B 0.02 -2.90 -0.46", "N 1.26 -3.62 -0.45", "B -1.35 -0.80 -0.59", "N 0.01 -1.43 -0.66"]}, "run_times": ["relaxation with r²SCAN+rVV10 in our DFT code (2 atoms): 4 s on 8 vCPUs (AMD EPYC).", "starting structures, relaxed by the learned potential PET-MAD-S 1.6 (72 atoms): 69 s on 4 vCPUs (AMD EPYC).", "r²SCAN+rVV10 relaxations in our DFT code, with searches for lower electronic states, 9 runs (72 to 73 atoms): 25 to 427 s each on 16 vCPUs (AMD EPYC, Intel Xeon).", "a search for resting places and paths, by the learned potential PET-MAD-S 1.6 (73 atoms): 1,215 s on 8 vCPUs (AMD EPYC).", "r²SCAN+rVV10 climbing elastic band in our DFT code, with a search for lower electronic states at its top (73 atoms): 1,417 s on 16 vCPUs (AMD EPYC).", "single points in our DFT code, with searches for lower electronic states, by r²SCAN+rVV10, rev-vdW-DF2, RPBE, 4 runs (1 to 73 atoms): 69 to 281 s each on 16 vCPUs (AMD EPYC).", "HSE06+rVV10 single point in our DFT code, started from r²SCAN+rVV10's, with searches for lower electronic states, 4 runs (1 to 73 atoms): 18 to 47 s each on one H200.", "single points in our DFT code, with searches for lower electronic states, by r²SCAN+rVV10 (72 atoms): 66 s on 16 vCPUs (AMD EPYC).", "r²SCAN+rVV10 single points of the free atom in our DFT code, from 2 starts of its spin, with searches for lower electronic states (1 atoms): 140 s on 8 vCPUs (AMD EPYC).", "rev-vdW-DF2 single points of the free atom in our DFT code, from 2 starts of its spin, with searches for lower electronic states (1 atoms): 121 s on 8 vCPUs (AMD EPYC).", "RPBE single points of the free atom in our DFT code, from 2 starts of its spin, with searches for lower electronic states (1 atoms): 100 s on 8 vCPUs (AMD EPYC).", "HSE06+rVV10 single points of the free atom in our DFT code, from 2 starts of its spin, with searches for lower electronic states (1 atoms): 246 s on 8 vCPUs (AMD EPYC).", "r²SCAN+rVV10 relaxation of the solid metal in our DFT code (2 atoms): 12 s on 8 vCPUs (AMD EPYC)."]}